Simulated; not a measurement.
{"formula": "Bi3Se4", "space_group": "Cmmm", "property": "relaxed structure and formation energy", "method": {"name": "r²SCAN+rVV10", "program": "dft", "known_error": "On compounds with a large volume per atom in our tests, it missed measured formation enthalpies by 0.06 eV per atom and volumes by 1.7% on average. Its competing phases and elements may have used one too. Put on one zero, their energies agreed within 0.13 meV per atom in nine of ten, but about one magnetic run in fifty ended in another state."}, "notes": ["A learned potential took the relaxation's first steps, and DFT finished it. No distortion of lower symmetry was looked for, except any that an order of spins or orbitals brings, so the crystal may be unstable against one.", "The values with spin–orbit coupling rest on a further run, with no atom moved. All the others leave it out. In our tests on four compounds of Pb, formation energies lay 0.12 eV per atom below measured enthalpies on average without the coupling, and 0.03 below with it.", "The hull is built from a list of measured and predicted phases of these elements, in the same method. Most of those were relaxed by a learned potential and then loosely by DFT, which in a few left the potential's cell as it was.", "Without spin–orbit coupling, which lowers free atoms of Tl, Pb, Bi and Po, the cohesive energy is too high.", "The states at the Fermi level are averaged over about 0.1 eV.", "A label such as Bi1 counts that element's sites, in the structure's order.", "The formation energy is relative to rhombohedral Bi and trigonal Se."], "caution": "Some of these results are doubtful; see the notes after them.", "values": {"formation_energy_eV_per_atom": -0.329, "energy_above_hull_meV_per_atom": 89, "cohesive_energy_eV_per_atom": 2.96, "band_gap_eV": 0.0, "states_at_fermi_level_per_eV_per_atom": 0.39, "unenhanced_sommerfeld_coefficient_mJ_per_K2_per_mol_of_atoms": 0.92, "density_g_per_cm3": 7.49, "volume_Å3_per_atom": 29.87, "magnetic_order": "none", "list_of_orders": [{"order": "parallel spins", "energy_meV_per_magnetic_atom": -3.9}, {"order": "no moments", "energy_meV_per_magnetic_atom": 0}], "formation_energy_with_spin_orbit_eV_per_atom": -0.272, "band_gap_with_spin_orbit_eV": 0.0, "states_at_fermi_level_with_spin_orbit_per_eV_per_atom": 0.28, "dimensions_of_bonding": 3, "is_polar": false, "nearest_neighbours_Å": {"Bi–Se": 2.92}, "neighbours": {"Bi1": "6 Se (4 at 2.96 and 2 at 2.97 Å) [BiSe₆ octahedron]", "Bi2": "6 Se (2 at 2.92 and 4 at 2.99 Å) [BiSe₆ octahedron]", "Se1": "4 Bi (2 at 2.92 and 2 at 2.96 Å)", "Se2": "5 Bi (1 at 2.97 and 4 at 2.99 Å)"}, "lowest_mixture_of_other_formulas": [{"formula": "Bi2Se3", "space_group": "R-3m", "share_of_atoms": 0.952, "formation_energy_eV_per_atom": -0.439, "structure_is_from": "the Materials Project"}, {"formula": "Bi", "share_of_atoms": 0.048}], "energy_above_that_mixture_meV_per_atom": 89}, "measured": ["Measured on Bi3Se4 (R-3m): formation enthalpy -204.5 kJ/mol (powder, 298 K, EMF of concentration cells).", "Measured on Bi3Se4 (R-3m): volume 29.67 Å³/atom (diffraction)."], "structure": {"cell": {"a": 8.435, "b": 11.666, "c": 4.25}, "sites": [["Bi", "2a", 0, 0, 0], ["Bi", "4f", 0.25, 0.25, 0.5], ["Se", "4h", 0.2448, 0, 0.5], ["Se", "4i", 0, 0.2543, 0]], "relaxed_in": "r²SCAN+rVV10", "before_relaxation": {"source": "a calculated one from the Alexandria database", "space_group": "Cmmm", "cell": {"a": 8.97, "b": 11.806, "c": 4.13}, "sites": [["Bi", "2a", 0, 0, 0], ["Bi", "4f", 0.25, 0.25, 0.5], ["Se", "4h", 0.2372, 0, 0.5], ["Se", "4i", 0, 0.2529, 0]]}}, "notes_on_the_results": {"notes": ["Through its 6 Se, Bi1 shares edges with 10 Bi. Through its 6 Se, Bi2 shares edges with 8 Bi, and corners with 6 Bi (Bi–Se–Bi 178°).", "Another structure of this formula, one from Alexandria in space group R-3m, lies 13 meV per atom below the crystal. That structure has a formation energy of −0.342 eV per atom and 29.2 Å³ per atom, and is listed with 7 atoms in its primitive cell. On its own mesh of k-points, that structure's gap is zero in r²SCAN+rVV10.", "This is the lowest state found from seven collinear starts. The list's distances and energies, per magnetic atom, are from rougher runs with fewer k-points, on the structure relaxed from parallel spins. With the two compared states relaxed and with the full k-points, the lowest of them loses its moments. The atoms that count as magnetic here are 2/3 of the Bi."]}, "run_times": {"relaxation_and_ground_state": ["The learned potential PET-MAD, first guess at the structure, which DFT may not use (7 atoms): 15 s on 4 vCPUs (AMD EPYC).", "r²SCAN+rVV10 single point, 5 runs (7 atoms): from 10 s (144 k-points, light settings) to 22 s (432 k-points) on 4 vCPUs (AMD EPYC), summing to 69 s.", "r²SCAN+rVV10 single point, 5 runs (spin-polarised, light settings): from 8 s to 11 s (both of those: 14 atoms, 72 k-points) on 16 vCPUs (AMD EPYC), summing to 49 s.", "r²SCAN+rVV10 relaxation, 4 runs (7 atoms, spin-polarised): from 24 s (224 k-points, 9 steps) to 61 s (224 k-points, 8 steps) on 16 vCPUs (AMD EPYC), summing to 2.3 min.", "r²SCAN+rVV10 single point with band energies (7 atoms, 240 k-points, bands at 188 k-points): 11 s on 16 vCPUs (AMD EPYC).", "r²SCAN+rVV10 single point with density of states (7 atoms, 96 k-points, 768-point k-mesh for the density of states): 10 s on 16 vCPUs (AMD EPYC).", "r²SCAN+rVV10+SOC single point with density of states (7 atoms, 96 k-points, 768-point k-mesh for the density of states): 22 s on 16 vCPUs (AMD EPYC).", "Together these used 67 vCPU-minutes."]}}